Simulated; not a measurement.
{"formula": "K2Te3", "space_group": "Pnma", "property": "point defect", "of": {"defect": "Br on Te's site", "site": ["Te", "4c", 0.2392, 0.25, 0.7915]}, "method": {"name": "HSE06 supercell at one k-point, with the atoms held where r²SCAN+rVV10 left them after a search in PBEsol, and corrected for its size", "program": "VASP 6.6.1, with our DFT code for the band gap and the permittivities, and pydefect 0.10.1 for the correction"}, "notes": ["Charges from +1 to −1 were calculated, in a supercell of 60 atoms whose images lie 10.1 Å apart. There, at one mean-value k-point, away from Γ, VASP relaxed 14 defect structures with PBEsol, and then, with r²SCAN+rVV10, the best at each charge that the defect held. A relaxation stops, often at its first step in the second functional, once it is predicted to gain under 4 meV more in the first or 8 meV in the second, and that gain is counted. One that runs out of steps may have up to 50 meV left. The size correction (after Kumagai and Oba) uses a static permittivity of 5 to 20 by axis. Of three sites it is on the one that is lowest at a charge of +1, by 0.00 and 0.87 eV in PBEsol. Its other charges were started only there, and on another site its levels may differ.", "Only the nearest neighbours are listed, so longer bonds may be left out.", "The remaining notes are on the crystal's structure and ground state.", "Without spin–orbit coupling, a narrow gap in r²SCAN+rVV10 of a compound of Sb, Te, Hg or Tl can be too wide as well as too narrow."], "caution": "Some of these results are doubtful; see the notes after them.", "structure": {"cell": {"a": 15.983, "b": 10.077, "c": 4.569}, "sites": [["K", "8d", 0.1232, 0.0296, 0.2199], ["Te", "4c", 0.0169, 0.25, 0.696], ["Te", "4c", 0.2392, 0.25, 0.7915], ["Te", "4c", 0.3767, 0.25, 0.1882]], "relaxed_in": "r²SCAN+rVV10", "starting_structure": "a measured one from the Crystallography Open Database"}, "values": {"host_band_gap_eV": 1.26, "stable_charges": null, "transition_levels": [{"charges": "+1/-1", "above_valence_band_eV": null, "below_conduction_band_eV": null}]}, "ground_state": {"method": "r²SCAN+rVV10", "program": "our DFT code", "energy_above_hull_meV_per_atom": 0, "magnetic_order": "none"}, "notes_on_the_results": {"notes": ["VASP then ran HSE06 on two of the defect's structures and on the perfect cell, with the atoms held. Those are the states that were stable in r²SCAN or might become so, and the hybrid hasn't tested any other charge. The valence-band top is the perfect cell's highest level, moved by r²SCAN's step from its k-point to the true top, and the gap of 1.3 eV is HSE06's by our DFT code. These values leave out spin–orbit coupling, which narrows the ground state's gap by 0.02 eV.", "As the Fermi level rises through the gap, the defect's charge seems to go from +1 to −1. (+1/−1) isn't settled: at a charge of 0, not every starting structure settled in the search for a distortion that traps its electron. Whatever that state's energy, the charges +1 and −1 cross 0.70 eV above the valence-band top and 0.57 eV below the conduction-band bottom, so the donor level is at least that deep. The charge of −1 may not be stable at all, since the state at a charge of 0 may lie lower.", "Counting from the valence-band top, the study from r²SCAN+rVV10's energies, in the same gap, has (+1/−1) unsettled at 0.66 eV.", "At a charge of +1, it has 3 Te at 3.20 to 3.79 Å and 4 K at 3.36 to 3.46 Å, where Te had 3 Te at 2.85 to 3.58 Å and 4 K at 3.49 to 3.59 Å. At a charge of −1, it has 6 K at 3.35 to 3.64 Å and 2 Te at 3.48 to 3.61 Å, where Te had 3 Te at 2.85 to 3.58 Å and 4 K at 3.49 to 3.59 Å (of which 1 Te is now 4.25 Å away), and one Te atom has moved 1.4 Å away from the defect's site.", "Not every starting structure settled in the search for a distortion that traps an electron at a charge of +1, so a lower state at a charge of 0 may have been missed.", "The remaining notes are on the crystal's structure and ground state.", "Learned potentials relaxed some other structures of this formula and put them higher, and DFT didn't calculate them, so one may still be lower."], "on_the_method": {"known_error": "Twenty donors' levels were 0.13 eV from measured ones on average, but the eight deeper than 0.1 eV were 0.3 off and the worst 1.2."}}, "run_times": {"this_property": ["Our DFT code, r²SCAN single point, 2 runs (20 atoms): 26 s (60 k-points) and 32 s (16 k-points) on 4 vCPUs.", "Our DFT code, r²SCAN single point with band energies, 2 runs (20 atoms, 36 k-points): 34 s (bands at 26 k-points) and 93 s (bands at 73 k-points) on 4 vCPUs (Intel Xeon 6975P-C).", "Our DFT code, HSE06 single point with band energies (20 atoms, 20 k-points, bands at 4 k-points): 6.3 min on 32 vCPUs (Intel Xeon).", "Our DFT code, r²SCAN single point with band energies (20 atoms, 32 k-points, bands at 4 k-points): 49 s on 4 vCPUs (Intel Xeon Platinum 8488C).", "Our DFT code, r²SCAN DFPT Γ-point phonons, permittivity and Born charges with their ground state (20 atoms, 36 k-points, 312-point k-mesh for the density and further k-points of its own for the field's response): 23 s on one H100 GPU.", "pydefect, finite-size charge corrections, 25 runs: 2 to 5 s each on 4 vCPUs, summing to 73 s.", "Its runs, timed or not, include those on the perfect crystal, and the semilocal search for the defect's structures."]}}